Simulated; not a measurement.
{"material": "amorphous SiO₂/largely crystalline HfO₂ with an oxide layer of 75% Ba and 25% Y", "family": "dipole layers between amorphous silica and largely crystalline hafnia", "design": {"dopant": "Ba", "codopant": "Y", "share": 25}, "added_cations_1e14_per_cm2": {"Ba": 5.44, "Y": 1.81}, "method": "Learned potentials made this structure. NEP89 quenched the two films, and PET-MAD relaxed them, and then, with every mass set to 25 u, melted the middle of the stack at 5000 K, held it at 3200 K for 4.5 ps, cooled it to 1400 K in 9 ps and then to 100 K, and relaxed it. r²SCAN at 500 eV (PAW, Γ point, dipole correction) then relaxed it for up to 12 steps, towards 0.12 eV/Å. Atoms tagged 0 stayed where the potentials put them, and those tagged 2 moved as one body. The undoped stacks' and crystalline oxides' values were calculated beforehand in the DFT code, with the same PAW files. A threshold shift is the vacuum step of a blank, which is the same stack with a layer of HfO₂, less this stack's.", "check_against_measurements": "This method missed its check: for six elements, differences between mean shifts were 0.32 V off, where 0.25 was allowed and predicting no change gives 0.44. That supports a large change's direction, and not its size. The other quantities are unchecked. No measured shift was compared for Ba. Measured with Y alone, in other stacks: −0.14 V for 0.1 nm of its oxide, and −0.22 V for 0.7 nm (Zheng et al., IEEE Transactions on Electron Devices, 2022).", "limits": "There is no silicon channel, gate metal or fixed charge, and the layer was put at the interface by hand. The potentials have no explicit long-range electrostatics. PET-MAD's energies favour large dipoles more than r²SCAN's do, so it probably exaggerates differences between layers. The slab's free faces can set its gap. The melt's height is fixed by an assumed volume for each oxide, which the added thickness mostly repeats.", "note": "This is one small glass. Its step scatters from glass to glass by 0.6 to 1.2 V, depending on the layer, so only the mean of many is a prediction. A state's shares are as the DFT code divides it among the atoms, and another division would give other shares.", "zero_of_the_shifts": "The blank only adds HfO₂ to HfO₂, which should shift nothing, yet its vacuum step lies 0.26 ± 0.05 V from that of the stack with no layer, for an unknown cause. So the zero of these shifts is unsure by about that much, and those from the blank were mostly more negative than the measured ones.", "threshold_shift_of_all_cells_V": {"mean": -1.22, "standard_error": 0.086, "cells": 128, "mean_from_the_stack_with_no_layer": -0.955}, "r2SCAN": {"vacuum_step_hafnia_less_silica_eV": -1.543, "slab_gap_eV": 4.366, "highest_filled_state_shares": {"O": 0.95, "Si": 0.03, "Hf": 0.0, "Ba": 0.01, "Y": 0.02}, "lowest_empty_state_shares": {"O": 0.4, "Si": 0.0, "Hf": 0.6, "Ba": 0.0, "Y": 0.0}, "threshold_shift_V": 0.575, "largest_force_left_eV_per_angstrom": 0.732, "dopants": {"Ba": {"effective_coordination_number": 5.05, "oxygen_bond_angstrom": 2.655, "share_of_its_oxygens_on_Si": 0.68, "share_of_its_oxygens_on_Hf": 0.39}, "Y": {"effective_coordination_number": 4.91, "oxygen_bond_angstrom": 2.206, "share_of_its_oxygens_on_Si": 0.64, "share_of_its_oxygens_on_Hf": 0.36}}, "Si_O_Si_bridges": 41, "oxygens_on_one_Si": 14, "O_O_bonds": 0}, "structure_from_the_learned_potentials": {"cell_angstrom": [10.5, 10.5, 30.0], "elements": "O O O Si O O Si O O Si Si Si O O Si Si O Si O Si O Si Si Si O O Si O Si O O O Si Si O O Si O O Si O O Si O O O O O O O O O O Si O Si Si O O Si O O O O O O O O Si O O O O Hf Hf O O O O O O O O Hf Hf O O Hf O O O Hf O O O O Hf Hf O O O O Hf O Hf O O O Hf O Hf Hf O O O O O Hf Hf Hf O O O Hf Hf O O Hf O Hf O O O Hf O Hf O O O O Hf O Hf O O Ba O O O Ba O O Y Y Ba Ba O Ba O Ba O", "tags": "01101111001111000100001000001101110101111011110100001100111001111000101021211221222121121211111111222211122221221211122112212211122222112112221111111111111111111", "positions_angstrom": [[9.99, 1.163, 5.551], [6.915, 1.358, 11.053], [6.815, 7.291, 12.582], [6.334, 0.602, 7.341], [10.084, 8.245, 9.565], [9.634, 6.821, 14.922], [7.926, 0.224, 14.986], [0.299, 9.753, 11.437], [8.33, 4.993, 8.044], [7.31, 4.896, 9.308], [0.065, 1.629, 9.382], [4.193, 8.697, 9.919], [8.118, 9.457, 10.88], [0.251, 2.74, 10.526], [10.016, 8.405, 7.932], [2.273, 7.023, 7.161], [2.165, 5.665, 6.263], [9.756, 8.147, 13.987], [5.89, 4.426, 8.627], [10.462, 2.546, 6.34], [2.137, 4.033, 8.332], [7.879, 7.685, 6.118], [2.907, 2.69, 15.749], [8.198, 4.75, 6.427], [9.816, 9.944, 7.431], [5.176, 10.099, 6.789], [4.969, 8.501, 7.011], [7.59, 0.715, 6.322], [6.406, 1.501, 12.614], [6.838, 6.241, 10.118], [8.616, 7.689, 7.555], [5.985, 2.939, 13.121], [10.014, 4.188, 10.826], [9.563, 8.728, 11.037], [2.608, 6.528, 8.686], [8.353, 4.162, 10.381], [9.007, 10.452, 6.106], [2.456, 2.423, 14.201], [2.771, 4.888, 10.875], [7.735, 0.344, 10.1], [2.593, 0.165, 11.806], [3.49, 7.952, 6.566], [5.91, 6.638, 11.417], [9.984, 4.319, 12.407], [9.155, 0.965, 9.734], [4.021, 2.259, 11.031], [8.546, 9.016, 5.354], [6.569, 10.287, 15.734], [6.987, 0.029, 8.706], [0.841, 7.789, 7.21], [8.214, 6.169, 5.584], [1.482, 3.083, 5.979], [4.723, 7.748, 11.115], [4.088, 0.738, 11.376], [6.249, 7.796, 6.273], [5.566, 3.624, 7.228], [2.003, 5.178, 9.52], [4.61, 10.247, 10.199], [1.296, 0.567, 9.455], [2.477, 4.132, 6.748], [10.492, 2.224, 7.923], [5.081, 0.463, 12.673], [5.298, 5.331, 12.105], [2.546, 8.8, 9.973], [3.291, 4.275, 15.758], [5.664, 2.043, 7.541], [4.088, 3.887, 6.6], [4.992, 8.235, 8.6], [1.681, 10.012, 10.609], [6.736, 4.058, 6.18], [0.37, 5.251, 9.9], [9.41, 3.754, 5.997], [3.617, 0.423, 22.632], [8.942, 0.397, 20.473], [2.204, 5.679, 23.117], [2.794, 4.045, 18.895], [1.289, 9.26, 17.366], [8.825, 2.181, 24.597], [8.827, 9.177, 24.598], [2.48, 5.673, 21.025], [1.089, 0.43, 22.832], [6.34, 3.931, 22.832], [0.768, 9.18, 24.644], [6.522, 5.855, 19.097], [10.121, 0.429, 24.224], [10.197, 5.658, 20.75], [5.34, 5.074, 17.689], [2.206, 9.179, 23.117], [8.719, 9.34, 14.486], [8.826, 5.681, 24.599], [0.131, 0.86, 19.396], [3.49, 5.658, 17.148], [8.146, 2.231, 20.92], [7.671, 5.678, 20.959], [7.845, 7.472, 18.997], [4.996, 2.27, 20.321], [3.911, 7.403, 20.479], [8.911, 4.066, 20.434], [8.869, 7.424, 22.64], [3.575, 9.177, 24.59], [8.869, 0.425, 22.641], [0.767, 2.18, 24.645], [1.112, 9.439, 19.324], [2.49, 9.04, 20.81], [1.216, 5.661, 19.352], [6.341, 0.432, 22.832], [3.616, 3.927, 22.634], [1.088, 3.929, 22.829], [4.869, 7.429, 24.219], [0.107, 3.672, 19.201], [7.457, 9.18, 23.125], [2.204, 2.18, 23.116], [7.711, 9.166, 21.048], [6.015, 2.18, 24.645], [5.045, 5.571, 20.503], [1.228, 5.568, 17.26], [2.421, 2.263, 20.912], [4.868, 0.428, 24.217], [10.121, 3.929, 24.223], [1.597, 2.25, 18.932], [10.164, 9.244, 20.756], [1.09, 7.429, 22.831], [6.342, 7.431, 22.834], [3.894, 3.885, 20.599], [4.869, 3.929, 24.218], [6.016, 5.679, 24.646], [5.2, 0.055, 18.786], [6.512, 9.15, 19.407], [5.307, 7.587, 18.872], [7.456, 2.181, 23.124], [3.574, 2.178, 24.587], [3.576, 5.681, 24.589], [0.769, 5.678, 24.644], [10.121, 7.429, 24.223], [1.61, 2.418, 16.848], [9.194, 7.447, 20.524], [3.618, 7.425, 22.632], [2.643, 0.462, 18.991], [7.856, 0.103, 18.883], [8.866, 3.928, 22.641], [7.456, 5.68, 23.126], [6.015, 9.182, 24.645], [4.048, 0.461, 20.458], [2.84, 6.896, 18.834], [0.247, 7.474, 19.113], [6.339, 2.051, 17.603], [7.579, 0.792, 13.46], [7.896, 4.318, 18.7], [9.53, 7.794, 12.365], [3.758, 9.845, 16.84], [4.102, 1.776, 16.303], [5.044, 9.172, 20.883], [3.819, 3.82, 12.421], [1.038, 7.54, 16.169], [7.799, 4.965, 13.24], [9.921, 3.826, 16.575], [0.729, 8.774, 14.294], [5.432, 8.671, 13.942], [8.841, 1.394, 15.633], [0.472, 0.941, 13.647], [3.291, 7.246, 15.982]]}, "structure_after_r2SCAN": {"cell_angstrom": [10.5, 10.5, 30.0], "elements": "O O O Si O O Si O O Si Si Si O O Si Si O Si O Si O Si Si Si O O Si O Si O O O Si Si O O Si O O Si O O Si O O O O O O O O O O Si O Si Si O O Si O O O O O O O O Si O O O O Hf Hf O O O O O O O O Hf Hf O O Hf O O O Hf O O O O Hf Hf O O O O Hf O Hf O O O Hf O Hf Hf O O O O O Hf Hf Hf O O O Hf Hf O O Hf O Hf O O O Hf O Hf O O O O Hf O Hf O O Ba O O O Ba O O Y Y Ba Ba O Ba O Ba O", "tags": "01101111001111000100001000001101110101111011110100001100111001111000101021211221222121121211111111222211122221221211122112212211122222112112221111111111111111111", "positions_angstrom": [[9.99, 1.163, 5.551], [7.048, 1.323, 11.07], [7.199, 7.166, 12.404], [6.334, 0.602, 7.341], [10.159, 8.251, 9.544], [10.415, 7.338, 14.874], [8.429, 0.418, 14.902], [0.352, 9.932, 11.316], [8.33, 4.993, 8.044], [7.31, 4.896, 9.308], [0.112, 1.629, 9.371], [4.305, 8.729, 9.962], [8.195, 9.447, 10.887], [0.226, 2.726, 10.559], [10.016, 8.405, 7.932], [2.273, 7.023, 7.161], [2.165, 5.665, 6.263], [10.265, 8.507, 13.785], [5.89, 4.426, 8.627], [10.462, 2.546, 6.34], [2.137, 4.033, 8.332], [7.879, 7.685, 6.118], [3.691, 3.583, 15.208], [8.198, 4.75, 6.427], [9.816, 9.944, 7.431], [5.176, 10.099, 6.789], [4.969, 8.501, 7.011], [7.59, 0.715, 6.322], [6.448, 1.542, 12.57], [6.996, 6.407, 9.834], [8.616, 7.689, 7.555], [6.117, 3.02, 12.976], [10.002, 4.204, 10.836], [9.694, 8.807, 10.989], [2.608, 6.528, 8.686], [8.338, 4.197, 10.43], [9.007, 10.452, 6.106], [3.18, 2.794, 13.866], [2.729, 4.981, 10.846], [7.802, 0.313, 10.066], [2.666, 0.368, 11.693], [3.49, 7.952, 6.566], [6.212, 6.717, 11.219], [10.055, 4.375, 12.429], [9.213, 0.919, 9.668], [4.233, 2.326, 10.831], [8.546, 9.016, 5.354], [7.42, 10.365, 16.063], [6.987, 0.029, 8.706], [0.841, 7.789, 7.21], [8.214, 6.169, 5.584], [1.482, 3.083, 5.979], [5.001, 7.839, 11.128], [4.184, 0.84, 11.286], [6.249, 7.796, 6.273], [5.566, 3.624, 7.228], [1.965, 5.202, 9.486], [4.723, 10.28, 10.19], [1.4, 0.627, 9.366], [2.477, 4.132, 6.748], [10.492, 2.224, 7.923], [5.092, 0.568, 12.651], [5.664, 5.307, 11.709], [2.657, 8.828, 10.07], [3.968, 5.155, 14.798], [5.664, 2.043, 7.541], [4.088, 3.887, 6.6], [4.992, 8.235, 8.6], [1.776, 10.103, 10.558], [6.736, 4.058, 6.18], [0.336, 5.238, 9.867], [9.41, 3.754, 5.997], [4.614, 1.467, 21.782], [9.866, 1.412, 19.655], [3.201, 6.724, 22.266], [3.796, 5.06, 18.075], [2.238, 10.413, 16.553], [9.822, 3.225, 23.746], [9.824, 10.221, 23.747], [3.483, 6.7, 20.194], [2.086, 1.474, 21.981], [7.337, 4.976, 21.982], [1.764, 10.225, 23.793], [7.487, 6.913, 18.145], [11.118, 1.474, 23.374], [11.129, 6.758, 19.944], [6.348, 6.171, 16.594], [3.202, 10.224, 22.267], [9.076, 9.553, 14.206], [9.823, 6.726, 23.749], [1.066, 1.895, 18.64], [4.341, 6.492, 16.317], [9.086, 3.281, 20.079], [8.615, 6.759, 20.078], [8.827, 8.478, 18.051], [6.0, 3.302, 19.535], [4.904, 8.431, 19.592], [9.847, 5.13, 19.619], [9.865, 8.468, 21.789], [4.572, 10.222, 23.74], [9.866, 1.47, 21.79], [1.764, 3.225, 23.794], [2.075, 10.509, 18.52], [3.464, 10.051, 19.975], [2.167, 6.674, 18.607], [7.338, 1.476, 21.981], [4.612, 4.971, 21.783], [2.084, 4.974, 21.978], [5.865, 8.474, 23.368], [1.071, 4.718, 18.545], [8.454, 10.225, 22.274], [3.2, 3.225, 22.266], [8.644, 10.182, 20.121], [7.012, 3.224, 23.795], [6.032, 6.55, 19.545], [2.164, 6.434, 16.552], [3.419, 3.323, 20.124], [5.865, 1.473, 23.367], [11.118, 4.974, 23.372], [2.504, 3.279, 18.246], [11.118, 10.258, 19.91], [2.087, 8.473, 21.98], [7.339, 8.476, 21.983], [4.894, 4.906, 19.776], [5.865, 4.974, 23.367], [7.012, 6.724, 23.795], [6.093, 1.165, 17.964], [7.461, 10.214, 18.31], [6.253, 8.574, 18.006], [8.452, 3.225, 22.273], [4.57, 3.222, 23.737], [4.572, 6.725, 23.738], [1.765, 6.723, 23.793], [11.118, 8.473, 23.372], [2.389, 3.436, 16.235], [10.101, 8.508, 19.639], [4.614, 8.47, 21.782], [3.568, 1.501, 18.228], [8.823, 1.221, 18.043], [9.863, 4.972, 21.79], [8.453, 6.725, 22.275], [7.012, 10.226, 23.794], [5.03, 1.459, 19.629], [3.782, 7.891, 17.969], [1.207, 8.502, 18.196], [7.337, 3.15, 17.109], [7.408, 0.791, 13.616], [8.856, 5.339, 17.846], [9.861, 7.876, 12.302], [4.644, 11.031, 15.922], [5.002, 3.009, 15.953], [6.022, 10.178, 19.942], [4.075, 3.994, 12.127], [1.872, 8.483, 15.756], [7.721, 4.87, 13.311], [10.805, 4.941, 15.727], [1.12, 9.372, 13.887], [6.205, 8.788, 13.795], [9.387, 1.672, 15.11], [0.866, 1.544, 13.415], [4.088, 8.099, 15.228]]}, "run_times": ["melt and quench of 2 cells with the learned potential PET-MAD, 64 runs (161 atoms): 1,936 to 6,638 s each on 4 vCPUs (AMD EPYC, Intel Xeon).", "r²SCAN relaxation, 128 runs (161 atoms): 107 to 960 s each on 16 vCPUs (AMD EPYC, Intel Xeon).", "HSE06 single point, 4 runs (161 atoms): 423 to 945 s each on 16 vCPUs (AMD EPYC, Intel Xeon)."]}